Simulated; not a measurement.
{"formula": "Au6InO8Cl", "space_group": "Fm-3m", "property": "plasma frequency and Fermi velocity", "method": {"name": "r²SCAN", "program": "The DFT code and BoltzTraP2 26.3.1", "known_error": "In our tests on 28 metals, its plasma frequencies missed the measured ones by 13% in the median and were mostly too high, most of all in the magnets Fe and FeSn, at 1.7 and 2.6 times the measured."}, "notes": ["BoltzTraP2 interpolated the bands from 511 irreducible k-points. The sums over the Fermi surface are at 300 K, without spin–orbit coupling. The plasma frequency is Drude's, unscreened. All electrons are taken to have one mean free path λ, which isn't calculated. Correlations that make electrons heavier are left out."], "structure": {"cell": {"a": 9.898}, "sites": [["Au", "24d", 0, 0.25, 0.25], ["In", "4a", 0, 0, 0], ["O", "32f", 0.137, 0.137, 0.137], ["Cl", "4b", 0.5, 0.5, 0.5]], "relaxed_in": "r²SCAN", "starting_structure": "a calculated one, made by putting other elements into a structure from the Materials Project or the Crystallography Open Database and relaxing it with the learned potential PET-OMat"}, "values": {"plasma_frequency_eV": 2.01, "rms_fermi_velocity_1e5_m_per_s": 2.35, "resistivity_times_mean_free_path_1e-16_ohm_m2": 29.9}, "ground_state": {"method": "r²SCAN", "program": "dft", "energy_above_hull_meV_per_atom": 91, "magnetic_order": "none"}, "notes_on_the_results": {"notes": ["On their own k-mesh, these sums have 0.42 states per eV and atom at the Fermi level.", "The remaining notes are on the crystal's structure and ground state.", "Spin–orbit coupling takes the ground state's density of states at the Fermi level from 0.43 to 0.27 per eV per atom."]}, "run_times": {"this_property": ["r²SCAN single point with band energies (16 atoms, 6×6×6 k-mesh, bands at 20 k-points): 16 s on 4 vCPUs (Intel Xeon).", "r²SCAN single point with band energies, 8 runs (16 atoms, 6×6×6 k-mesh): from 7 s (bands at 84 k-points) to 34 s (bands at 320 k-points) on 16 vCPUs, summing to 2.7 min.", "BoltzTraP2, band interpolation and Boltzmann transport, 5 runs (16 atoms, 5 bands): from 4 s (45 irreducible k-points) to 8 s (511 irreducible k-points) on 4 vCPUs (Intel Xeon), summing to 25 s.", "Together these used 46 vCPU-minutes."]}}